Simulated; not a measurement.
{"step": "CHCHCHCHCCH* + O* → CHCCHCHCCH* + OH*", "face": "W(110)", "about": "Part of a network of reactions for the thermal atomic layer deposition of W on itself. The slab was cut from the crystal at rev-vdW-DF2's lattice (a = 3.172 Å), and is 6.7 Å thick, with its lowest 50% of atoms held. In rev-vdW-DF2's tests of this slab with Cl, CO and an adatom, a finer k-mesh than the energies' moved an energy of adsorption by up to 0.04 eV (2.1%), a wider cell (where the site was the same) by 0.010 eV (0.5%), and more held layers by 0.02 eV (0.8%), where the percentages are of those energies' mean size.", "method": "Plane-wave PAW DFT in our DFT code. rev-vdW-DF2 made the structures and vibrations, from starts that learned potentials proposed, and r²SCAN+rVV10, optB88-vdW and RPBE are single points on those structures. optB88-vdW is close kin to rev-vdW-DF2, so their agreement shows little, and RPBE has no dispersion, so it binds large fragments too weakly. A star marks what is adsorbed. Each fragment is alone in its cell on a clean face, where a film that grows is crowded and rough. Energies are electronic, with no zero-point energy unless they say so. The slab is W64, with its lowest 32 atoms held, in a cell of 1.14 nm² by 25 Å, with a dipole correction. Its k-mesh is 3×3 for structures and 3×3 for energies, which are extrapolated from a Gaussian smearing of 0.2 eV. Each energy had a search for lower electronic states. rev-vdW-DF2's also tested for a magnet, and the other methods have spin only where it found one. Wavenumbers are with the slab held still, so by the reduced mass the stretch of a bond to one of its atoms is too low, by up to about half where that atom is much the lighter. Reactants and products are each at their lowest found, and apart, from runs that aren't among those timed here. Atoms count as bonded within 1.22 times the sum of their covalent radii plus 0.1 Å, and hollows of different stacking aren't told apart.", "search": "The learned potential PET-MAD began 18 scans and 40 guesses with the bonds half made, and refined the lowest, which it also tried at 24 other places. Another learned potential climbed from 32 copies of the lowest tops. DFT tried 3 of the lowest paths, and a lower one may exist. Moves between sites and conformers are taken to be faster than the step. One calculator jumped between all these structures, which is the likely cause of any warning on its trajectory's energy.", "known_errors": ["Against 15 barriers of small molecules on Ru, Rh, Ir and NiAl, derived from measurements (three are those of functionals that match molecular beams, one of them RPBE), the mean absolute error was 0.41 eV (46% of the mean size) in rev-vdW-DF2, 0.50 (55%) in r²SCAN+rVV10, 0.35 (39%) in optB88-vdW and 0.16 (18%) in RPBE. On average rev-vdW-DF2 put the 7 from the gas 0.56 eV (77%) too low, the 5 splittings on the surface 0.29 eV (31%) too low and the 3 recombinations 0.28 eV (22%) too high. In rev-vdW-DF2, 29 differences between them of over 0.2 eV (0.87 on average) were 58% off, and 86% had the right sign. So rev-vdW-DF2 missed our pass mark (0.2 eV and 25%, with differences under 50% off and 85% right in sign). RPBE met it. Trends between faces are barely tested. No measured case had a halogen, a precursor or a large ligand, or was on Mo or a silicide.", "A random 162 steps were searched again on PET-MAD alone, about three times as hard and from another seed. In rev-vdW-DF2 its top was over 0.1 eV lower (about 14% of a typical barrier) in 24, and that much higher in 11. Only 10 of the lower ones were converged saddles that lead to the products, and those were at most 0.5 eV lower.", "As a test of the program alone, VASP made r²SCAN+rVV10 single points on the same structures for 1099 steps of smaller fragments without spin. Its barriers differed from our DFT code's by a mean 0.004 eV (0.6% of their mean size), and by at most 0.03."], "outcome": "The top is a saddle that was converged on DFT's forces, with a negative curvature along its mode. DFT relaxations from its two sides gave the structures before and after it. Those could stop at 0.05 eV/Å, so either may be a shelf and no true minimum.", "top_above_the_reactants_eV": {"rev-vdW-DF2": 1.71, "r²SCAN+rVV10": 1.85, "optB88-vdW": 1.73, "RPBE": 1.74, "range": "0.14 eV, 8% of their mean size (0.14 eV without RPBE)"}, "reaction_energy_eV": {"rev-vdW-DF2": 0.19, "r²SCAN+rVV10": 0.17, "optB88-vdW": 0.14, "RPBE": 0.07, "range": "0.12 eV, 84% of their mean size (0.05 eV without RPBE)", "signs": "agree"}, "rates": {"about": "By transition-state theory, at kT/h over the highest in free energy of the top and the two sides, with no tunnelling, diffusion or count of equivalent paths. Where two fragments meet, a constant is per site, and is to be multiplied by both coverages. The adsorbate's atoms vibrate harmonically on a rigid slab, with imaginary modes and those under 50 cm⁻¹ raised to that, which understates the entropy of what is loosely bound.", "°C": [200, 300, 400], "forward": {"rev-vdW-DF2_zero_point_change_to_the_top_eV": -0.14, "rev-vdW-DF2_prefactor_over_the_top_at_300_°C_per_s": "1.6e+13", "log10_rate_constant_per_s": {"rev-vdW-DF2": [-3.5, -0.5, 1.6], "r²SCAN+rVV10": [-5.0, -1.8, 0.5], "optB88-vdW": [-3.8, -0.7, 1.4], "RPBE": [-3.9, -0.8, 1.3], "range": [1.5, 1.3, 1.1], "range_without_RPBE": [1.5, 1.3, 1.1]}}, "backward": {"rev-vdW-DF2_zero_point_change_to_the_top_eV": -0.17, "rev-vdW-DF2_prefactor_over_the_top_at_300_°C_per_s": "6.3e+12", "log10_rate_constant_per_s": {"rev-vdW-DF2": [-1.6, 1.0, 2.7], "r²SCAN+rVV10": [-3.3, -0.4, 1.6], "optB88-vdW": [-2.4, 0.3, 2.2], "RPBE": [-3.2, -0.4, 1.6], "range": [1.7, 1.4, 1.1], "range_without_RPBE": [1.7, 1.4, 1.1]}}}, "in_rev-vdW-DF2": {"apart": {"CHCHCHCHCCH*": "C to 3 W (×3); C to 1 W (×2); C to 2 W; H to 1 W", "O*": "O to 3 W", "CHCCHCHCCH*": "C to 3 W (×4)", "OH*": "O to 3 W"}, "along_the_path": {"before": {"eV_against_the_top_on_the_structures_mesh": -1.13, "parting_C8–H9_Å": 1.12, "forming_H9–O12_Å": 2.24, "bonded": "C to 3 W (×2); C to 2 W (×3); C to 1 W; H to 1 W; O to 3 W"}, "top": {"eV_against_the_top_on_the_structures_mesh": 0.0, "parting_C8–H9_Å": 1.61, "forming_H9–O12_Å": 1.28, "bonded": "C to 3 W (×3); C to 1 W (×2); C to 2 W; H to 1 W; O to 3 W"}, "after": {"eV_against_the_top_on_the_structures_mesh": -0.59, "parting_C8–H9_Å": 2.96, "forming_H9–O12_Å": 0.98, "bonded": "C to 3 W (×3); C to 1 W; C to 2 W (×2); O to 2 W"}}, "at_the_top": {"bonds_to_the_slab_Å": {"C1–W(s)": [2.26, 2.29, 2.33], "C3–W(s)": [2.12, 2.19, 2.67], "C4–W(s)": [2.35], "C6–W(s)": [2.53], "C8–W(s)": [2.19, 2.22], "H9–W(s)": [1.96], "C10–W(s)": [2.17, 2.31, 2.52], "O12–W(s)": [2.12, 2.15, 2.25]}, "own_bonds_Å": {"C1–C3": 1.45, "C3–C4": 1.43, "C4–C6": 1.46, "C6–C8": 1.47, "C8–C10": 1.5}, "bader_charge_e": -3.24, "bader_charges_e": {"C1": -0.66, "C3": -0.56, "C4": -0.12, "C6": -0.15, "C8": -0.53, "C10": -0.68, "O12": -1.11}, "work_function_eV": {"clean": 5.02, "with_it": 4.46}, "d_band_centre_of_the_bonded_atoms_when_clean_eV": 0.0, "largest_move_of_a_slab_atom_Å": 0.13, "wavenumbers_cm-1": "1533i 160 222 262 281 301 308 314 341 412 439 449 460 506 531 554 642 696 736 772 828 865 941 995 1029 1038 1070 1156 1270 1333 1390 1491 2911 2949 2992 3019", "structure_Å": "C1 0.00 0.00 1.59; H2 -0.46 0.28 2.55; C3 0.88 -1.15 1.57; C4 1.89 -1.81 2.34; H5 2.46 -1.22 3.06; C6 2.34 -3.20 2.23; H7 3.24 -3.36 2.84; C8 1.72 -4.43 1.70; H9 0.15 -4.74 1.81; C10 2.46 -5.72 1.63; H11 3.06 -6.03 2.50; O12 -1.00 -5.11 1.40; W(s) -0.47 -1.63 0.00; W(s) -1.34 0.98 0.06; W(s) 1.40 1.01 0.08; W(s) 2.39 -1.60 0.05; W(s) 3.21 -4.19 0.07; W(s) 0.43 -4.15 -0.04; W(s) 1.45 -6.86 0.08; W(s) 4.15 -6.75 0.05; W(s) -1.30 -6.77 0.07; W(s) -2.31 -4.16 0.03"}}, "run_times": ["a search for a fragment's poses with the learned potential PET-MAD (75 atoms): 304 s on 16 vCPUs (AMD EPYC).", "a search for a step's saddles with the learned potential PET-MAD (76 atoms): 984 s on 16 vCPUs (AMD EPYC).", "rev-vdW-DF2 search for a saddle and its ends in our DFT code, with the learned potential PET-MAD choosing the steps, 2 runs (76 atoms): 558 to 1,854 s each on 16 vCPUs (AMD EPYC, Intel Xeon).", "rev-vdW-DF2 relaxation of a slab in our DFT code (64 atoms): 78 s on 16 vCPUs (Intel Xeon).", "rev-vdW-DF2 single point on a slab in our DFT code, with a search for lower electronic states, 3 runs (64 to 76 atoms): 122 to 507 s each on 16 vCPUs (AMD EPYC, Intel Xeon).", "r²SCAN+rVV10 single point on a slab in our DFT code, with a search for lower electronic states, 2 runs (64 to 76 atoms): 151 to 349 s each on 16 vCPUs (AMD EPYC, Intel Xeon).", "optB88-vdW single point on a slab in our DFT code, with a search for lower electronic states, 2 runs (64 to 76 atoms): 45 to 74 s each on 16 vCPUs (AMD EPYC).", "RPBE single point on a slab in our DFT code, with a search for lower electronic states, 2 runs (64 to 76 atoms): 29 to 48 s each on 16 vCPUs (AMD EPYC).", "searches for saddles and their ends with a learned potential, and not DFT (76 atoms): 15 s on one shared H100.", "rev-vdW-DF2 force constants of an adsorbate by finite differences in our DFT code, 2 runs (76 atoms): 1,002 to 1,541 s each on 16 vCPUs (AMD EPYC, Intel Xeon)."]}